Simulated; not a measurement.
{"formula": "Ag2ZnMnO4", "space_group": "P2/m", "property": "infrared spectrum", "method": {"name": "r²SCAN+U (U = 1.7 eV on Mn), from the harmonic vibrations at Γ and the Born charges, with those charges from Berry phases, and with the electronic permittivity in HSE06", "program": "dft", "known_error": "In our tests of r²SCAN on 200 measured infrared and Raman lines of 41 crystals, half of the frequencies were within 1.6% and nine in ten within 7%, soft ones worst, but no intensity was compared with a measurement; none of those tests was on a magnet."}, "notes": ["In our tests HSE06's electronic permittivity was 5% below the measured one in MnO, and 7 to 25% below PBEsol+U's in four oxides.", "By symmetry, the optical modes are 4Ag + 2Bg, seen in Raman spectra alone; and 5Au + 10Bu, seen in infrared spectra alone.", "Only a few kinds of bond are examined in naming a mode's motion, so it may also stretch others.", "The lines are at their harmonic, transverse frequencies. Stability away from Γ wasn't calculated. Intensities are areas, averaged over directions and for a mole of the formula as it's written. A relative one has the largest as 100, and is null where symmetry forbids the line. Brackets give the direction of the field that is absorbed. Only the main shares of the kinetic energy are given.", "The remaining notes are on the crystal's structure and ground state.", "In our tests on oxides, the gap in r²SCAN with a U missed measured ones by 0.5 eV on average, and was about as often too wide as too narrow.", "r²SCAN+U can choose the wrong magnetic order, or give one to a crystal that really has none."], "values": {"infrared_active_lines": 15, "strongest_line_cm-1": 443, "its_intensity_km_per_mol": 1252, "total_intensity_km_per_mol": 5152, "highest_polar_longitudinal_frequency_cm-1": 679, "lines": [{"frequency_cm-1": 77, "symmetry": "Au (∥ b)", "relative_intensity": 0, "raman_active": false, "kinetic_energy": "Ag 97%"}, {"frequency_cm-1": 82, "symmetry": "Bu (⊥ b)", "relative_intensity": 0, "raman_active": false, "kinetic_energy": "Ag 50%, Zn 22%"}, {"frequency_cm-1": 82, "symmetry": "Au (∥ b)", "relative_intensity": 0, "raman_active": false, "kinetic_energy": "Ag 49%, Zn 24%"}, {"frequency_cm-1": 108, "symmetry": "Bu (⊥ b)", "relative_intensity": 0, "raman_active": false, "kinetic_energy": "Ag 79%"}, {"frequency_cm-1": 130, "symmetry": "Bu (⊥ b)", "relative_intensity": 0, "raman_active": false, "kinetic_energy": "Ag 60%, Zn 30%"}, {"frequency_cm-1": 161, "symmetry": "Bu (⊥ b)", "relative_intensity": 0, "raman_active": false, "kinetic_energy": "Ag 45%, Zn 44%"}, {"frequency_cm-1": 178, "symmetry": "Au (∥ b)", "relative_intensity": 1, "raman_active": false, "kinetic_energy": "Zn 46%, Mn 39%"}, {"frequency_cm-1": 287, "symmetry": "Bu (⊥ b)", "relative_intensity": 32, "raman_active": false, "kinetic_energy": "Zn 51%, O 27%"}, {"frequency_cm-1": 301, "symmetry": "Bg", "relative_intensity": null, "raman_active": true, "kinetic_energy": "O 100%"}, {"frequency_cm-1": 304, "symmetry": "Ag", "relative_intensity": null, "raman_active": true, "kinetic_energy": "O 100%"}, {"frequency_cm-1": 317, "symmetry": "Bu (⊥ b)", "relative_intensity": 2, "raman_active": false, "kinetic_energy": "Mn 52%, Ag 37%"}, {"frequency_cm-1": 380, "symmetry": "Au (∥ b)", "relative_intensity": 78, "raman_active": false, "kinetic_energy": "O 77%"}, {"frequency_cm-1": 437, "symmetry": "Bu (⊥ b)", "relative_intensity": 12, "raman_active": false, "kinetic_energy": "O 95%"}, {"frequency_cm-1": 440, "symmetry": "Bg", "relative_intensity": null, "raman_active": true, "kinetic_energy": "O 100%", "motion": "stretches Mn–O"}, {"frequency_cm-1": 443, "symmetry": "Au (∥ b)", "relative_intensity": 100, "raman_active": false, "kinetic_energy": "O 79%, Mn 20%", "motion": "stretches Mn–O"}, {"frequency_cm-1": 464, "symmetry": "Bu (⊥ b)", "relative_intensity": 68, "raman_active": false, "kinetic_energy": "Mn 51%, O 46%", "motion": "stretches Mn–O"}, {"frequency_cm-1": 502, "symmetry": "Ag", "relative_intensity": null, "raman_active": true, "kinetic_energy": "O 100%", "motion": "stretches Mn–O"}, {"frequency_cm-1": 544, "symmetry": "Ag", "relative_intensity": null, "raman_active": true, "kinetic_energy": "O 100%"}, {"frequency_cm-1": 583, "symmetry": "Bu (⊥ b)", "relative_intensity": 76, "raman_active": false, "kinetic_energy": "O 85%", "motion": "stretches Mn–O"}, {"frequency_cm-1": 610, "symmetry": "Bu (⊥ b)", "relative_intensity": 41, "raman_active": false, "kinetic_energy": "O 80%, Mn 17%", "motion": "stretches Mn–O"}, {"frequency_cm-1": 640, "symmetry": "Ag", "relative_intensity": null, "raman_active": true, "kinetic_energy": "O 100%", "motion": "stretches Mn–O"}]}, "structure": {"cell": {"a": 5.283, "b": 2.961, "c": 6.43, "beta": 106.79}, "sites": [["Ag", "1a", 0, 0, 0], ["Ag", "1e", 0.5, 0.5, 0], ["Zn", "1f", 0, 0.5, 0.5], ["Mn", "1g", 0.5, 0, 0.5], ["O", "2m", 0.136, 0, 0.3385], ["O", "2n", 0.4173, 0.5, 0.6634]], "relaxed_in": "r²SCAN+U (U = 1.7 eV on Mn)", "starting_structure": "a calculated one, made by putting other elements into a structure from the Materials Project or the Crystallography Open Database and relaxing it with the learned potential PET-OMat"}, "ground_state": {"method": "r²SCAN+U", "program": "dft", "energy_above_hull_meV_per_atom": 0, "magnetic_order": "antiferromagnetic"}, "notes_on_the_results": {"notes": ["The Born charges, as means over directions and each element's atoms, are 1.10 for Ag, 2.32 for Zn, 4.01 for Mn and −2.13 for O. A line's dipole needn't follow from the mean Born charges, since their principal values run from 0.38 to 2.06 for Ag, from 1.31 to 3.36 for Zn, from 2.02 to 5.80 for Mn and from −3.24 to −1.18 for O."]}, "run_times": {"this_property": ["r²SCAN+U finite-difference Γ-point phonons with their ground state (16 atoms, 120 k-points, spin-polarised): 6.3 min on 16 vCPUs (AMD EPYC).", "r²SCAN+U single point with Berry-phase polarisation, 17 runs (16 atoms, 312 k-points, spin-polarised): 19 to 70 s each on 16 vCPUs, summing to 13 min.", "HSE06 single point (16 atoms, 42 k-points, spin-polarised): 41 s on 16 vCPUs (AMD EPYC).", "HSE06 DFPT permittivity and Born charges with their ground state (16 atoms, 42 k-points, further k-points of its own for the field's response, spin-polarised): 12 min on 32 vCPUs (Intel Xeon).", "Together these used 12 vCPU-hours."]}}